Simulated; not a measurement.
{"step": "Ni(tmeda)Cl2* + O* → Ni(CH3N(CH3)CH2CHN(CH3)CH3)Cl2* + OH*", "abbreviations": {"tmeda": "tetramethylethylenediamine, C6H16N2"}, "face": "Ni(111)", "about": "Part of a network of reactions for the thermal atomic layer deposition of Ni on itself. The slab was cut from the crystal at rev-vdW-DF2's lattice (a = 3.497 Å), and is 6.1 Å thick, with its lowest 50% of atoms held. It's a magnet in rev-vdW-DF2, with up to 0.7 μB on an atom, and the learned potentials that proposed its structures take no spin. In rev-vdW-DF2's tests of this slab with Cl, CO and an adatom, a finer k-mesh than the energies' moved an energy of adsorption by up to 0.01 eV (0.8%), a wider cell (where the site was the same) by 0.007 eV (0.4%), and more held layers by 0.01 eV (0.6%), where the percentages are of those energies' mean size. r²SCAN+rVV10 makes the clean slab a stronger magnet than rev-vdW-DF2 does (0.81 μB an atom against 0.65), and can stand apart on it: counted from CH₄ and H₂, it puts a C atom 0.48 eV higher, against at most 0.13 on the pure metals without spin.", "method": "Plane-wave PAW DFT in our DFT code. rev-vdW-DF2 made the structures and vibrations, from starts that learned potentials proposed, and r²SCAN+rVV10, optB88-vdW and RPBE are single points on those structures. optB88-vdW is close kin to rev-vdW-DF2, so their agreement shows little, and RPBE has no dispersion, so it binds large fragments too weakly. A star marks what is adsorbed. Each fragment is alone in its cell on a clean face, where a film that grows is crowded and rough. Energies are electronic, with no zero-point energy unless they say so. The slab is Ni100, with its lowest 50 atoms held, in a cell of 1.32 nm² by 25 Å, with a dipole correction. Its k-mesh is 2×2 shifted for structures and 2×2 shifted for energies, which are extrapolated from a Gaussian smearing of 0.2 eV. Each energy had a search for lower electronic states. rev-vdW-DF2's also tested for a magnet, and the other methods have spin only where it found one. Wavenumbers are with the slab held still, so by the reduced mass the stretch of a bond to one of its atoms is too low, by up to about half where that atom is much the lighter. Reactants and products are each at their lowest found, and apart, from runs that aren't among those timed here. For a metal complex that any cycle doses, a whole silane, H2, O2, O3 and N2O, that is only among the forms in which it lands from the gas. Atoms count as bonded within 1.22 times the sum of their covalent radii plus 0.1 Å, and hollows of different stacking aren't told apart.", "search": "The learned potential PET-MAD began 18 scans and 40 guesses with the bonds half made, and refined the lowest, which it also tried at 24 other places. Another learned potential climbed from 32 copies of the lowest tops. A second search began from a low pose of Ni(tmeda)Cl2* that DFT had relaxed. DFT tried 2 of the lowest paths, and a lower one may exist. Moves between sites and conformers are taken to be faster than the step. One calculator jumped between all these structures, which is the likely cause of any warning on its trajectory's energy.", "known_errors": ["Against 15 barriers of small molecules on Ru, Rh, Ir and NiAl, derived from measurements (three are those of functionals that match molecular beams, one of them RPBE), the mean absolute error was 0.41 eV (46% of the mean size) in rev-vdW-DF2, 0.50 (55%) in r²SCAN+rVV10, 0.35 (39%) in optB88-vdW and 0.16 (18%) in RPBE. On average rev-vdW-DF2 put the 7 from the gas 0.56 eV (77%) too low, the 5 splittings on the surface 0.29 eV (31%) too low and the 3 recombinations 0.28 eV (22%) too high. In rev-vdW-DF2, 29 differences between them of over 0.2 eV (0.87 on average) were 58% off, and 86% had the right sign. So rev-vdW-DF2 missed our pass mark (0.2 eV and 25%, with differences under 50% off and 85% right in sign). RPBE met it. Trends between faces are barely tested. No measured case had a halogen, a precursor or a large ligand, or was on Mo or a silicide.", "In all 26 whole reactions that were checked against tabulated enthalpies (of metal halides, carbonyls and RuO₄), all four methods put the way from the gaseous precursor to the film too far uphill, by a mean 1.6 to 1.9 eV a molecule (47% to 57% of the mean size). Their spread doesn't show this error, and how it's shared among the steps is unknown.", "A random 162 steps were searched again on PET-MAD alone, about three times as hard and from another seed. In rev-vdW-DF2 its top was over 0.1 eV lower (about 14% of a typical barrier) in 24, and that much higher in 11. Only 10 of the lower ones were converged saddles that lead to the products, and those were at most 0.5 eV lower.", "As a test of the program alone, VASP made r²SCAN+rVV10 single points on the same structures for 1099 steps of smaller fragments without spin. Its barriers differed from our DFT code's by a mean 0.004 eV (0.6% of their mean size), and by at most 0.03."], "outcome": "On the lowest proposed path DFT couldn't converge this step's saddle, so the barrier is only an estimate, which may be too high or too low. The top is no stationary point: DFT relaxed it with its reacting coordinates held where PET-MAD's path was highest, and with springs on any other bond within the adsorbate that was about to part. ", "reaction_energy_eV": {"rev-vdW-DF2": -0.56, "r²SCAN+rVV10": -0.67, "optB88-vdW": -0.47, "RPBE": 0.16, "range": "0.83 eV, 178% of their mean size (0.20 eV without RPBE)", "signs": "differ, but only by RPBE's"}, "in_rev-vdW-DF2": {"apart": {"Ni(tmeda)Cl2*": "Ni to 1 Ni; Cl to 1 Ni; Cl to 2 Ni", "O*": "O to 3 Ni", "Ni(CH3N(CH3)CH2CHN(CH3)CH3)Cl2*": "Ni to 3 Ni; N to 1 Ni; C to 1 Ni; Cl to 2 Ni; Cl to 1 Ni", "OH*": "O to 3 Ni"}, "at_the_top": {"bonds_to_the_slab_Å": {"Cl26–Ni(s)": [2.28], "Cl27–Ni(s)": [2.35, 2.38, 2.42], "O28–Ni(s)": [1.93, 1.95, 1.97]}, "own_bonds_Å": {"Ni1–N6": 2.04, "C2–N6": 1.48, "N6–C7": 1.48, "N6–C11": 1.45, "C11–C14": 1.49, "Ni1–N17": 2.12, "C14–N17": 1.54, "N17–C18": 1.48, "N17–C22": 1.48, "Ni1–Cl26": 2.2, "Ni1–Cl27": 2.33}, "bader_charge_e": -0.96, "bader_charges_e": {"Ni1": 0.65, "C2": 0.3, "N6": -0.96, "C7": 0.27, "C11": 0.1, "C14": 0.25, "N17": -0.9, "C18": 0.28, "C22": 0.3, "Cl26": -0.5, "Cl27": -0.5, "O28": -1.06}, "work_function_eV": {"clean": 5.34, "with_it": 3.66}, "d_band_centre_of_the_bonded_atoms_when_clean_eV": -1.46, "moment_of_the_cell_μB": {"clean": 64.57, "with_it": 63.93}, "largest_move_of_a_slab_atom_Å": 0.13, "wavenumbers_cm-1": "262i 45 49 65 73 90 96 128 135 149 166 172 179 193 199 214 224 236 249 261 284 301 302 324 340 383 406 417 434 467 476 497 580 621 756 785 912 927 974 987 998 1019 1064 1067 1074 1108 1121 1141 1148 1182 1195 1231 1240 1280 1305 1357 1366 1388 1394 1399 1410 1416 1424 1432 1439 1443 1460 1466 1704 2613 2780 2808 2910 2921 2933 2953 2956 2998 3014 3029 3042 3053 3054 3110"}}, "notes": ["Ni(tmeda)Cl2* is taken as it lands from the gas, with no full bond from its Ni to the slab. A form with one may be much lower, and may be the one in which it lands on another face.", "Whatever has over nine atoms other than H is in a wider cell than the rest. Each energy is taken against its own cell's clean slab."], "run_times": ["a search for a fragment's poses with the learned potential PET-MAD (127 atoms): 1,421 s on 16 vCPUs (Intel Xeon).", "a search for a step's saddles with the learned potential PET-MAD, 2 runs (128 atoms): 4,477 to 4,529 s each on 16 vCPUs (AMD EPYC, Intel Xeon).", "rev-vdW-DF2 search for a saddle and its ends in our DFT code, with the learned potential PET-MAD choosing the steps, 2 runs (128 atoms): 20,126 to 22,991 s each on 16 vCPUs (Intel Xeon).", "rev-vdW-DF2 relaxation of a slab in our DFT code (100 atoms): 535 s on 16 vCPUs (Intel Xeon).", "rev-vdW-DF2 single point on a slab in our DFT code, with a search for lower electronic states, 3 runs (100 to 128 atoms): 339 to 689 s each on 16 vCPUs (AMD EPYC, Intel Xeon).", "r²SCAN+rVV10 single point on a slab in our DFT code, with a search for lower electronic states, 2 runs (100 to 128 atoms): 732 to 937 s each on 16 vCPUs (AMD EPYC, Intel Xeon).", "optB88-vdW single point on a slab in our DFT code, with a search for lower electronic states, 2 runs (100 to 128 atoms): 380 to 526 s each on 16 vCPUs (AMD EPYC, Intel Xeon).", "RPBE single point on a slab in our DFT code, with a search for lower electronic states, 2 runs (100 to 128 atoms): 389 to 563 s each on 16 vCPUs (Intel Xeon).", "searches for saddles and their ends with a learned potential, and not DFT (128 atoms): 25 s on one shared H100.", "rev-vdW-DF2 relaxation of a held top in our DFT code, with the learned potential PET-MAD choosing the steps (128 atoms): 390 s on 16 vCPUs (Intel Xeon).", "rev-vdW-DF2 force constants of an adsorbate by finite differences in our DFT code, 5 runs (128 atoms): 1,597 to 2,579 s each on 16 vCPUs (AMD EPYC)."]}